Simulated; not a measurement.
{"formula": "NiMnS4", "space_group": "C2/m", "property": "lattice thermal conductivity", "of": {"temperature_K": 600}, "method": {"name": "the phonons' Boltzmann equation with three-phonon, four-phonon and isotope scattering but none by electrons or spins, and wave-like tunnelling between branches, on forces from r²SCAN+rVV10", "program": "The DFT code, phono3py 4.13 and FourPhonon 1.3, with our own scripts for the force constants", "known_error": "In our test on six metals, against the lattice's part in published calculations that have the electrons' scattering, three came within 15% and three were about 2 to 4 times too high, and four carbides and nitrides that we checked for their high values were 4 to 9 times too high."}, "notes": ["The conductivity is a mean over directions, for the perfect lattice as it is at 0 K, whether or not that survives to this temperature.", "The force constants were fitted to the forces in 118 randomly displaced supercells, without the long-range forces of Born charges, which need a gap.", "Across weak bonds the value is the least sure: in three layered crystals, other random supercells moved it by 11 to 24%, and the ratio of the best direction to the worst by up to 37%.", "The forces are those of the antiferromagnetic state that was calculated, at 0 K. Heat that the spins carry is left out, and so is their scattering of phonons. That scattering would lower the lattice's part, above all where the spins are disordered.", "The strongest bonds set the cubic forces' share, which says little of a loosely held atom.", "The carriers' medians are weighted by the heat that each mode carries, and that of the free path needn't be the product of the other two. These medians follow whichever modes still carry the heat, so more scattering can raise them.", "The carriers' speed along a direction is only its part that way, and the figures that name no direction are of the mean.", "Branches are counted from the lowest at each wavevector.", "The phonons' mesh has 2,090 wavevectors, and a listed mode's share of the heat is that of all its equivalent wavevectors together. The modes nearest Γ also stand for the longer waves that the mesh misses, so their shares, and those of the lowest frequencies, depend on the mesh.", "Tunnelling between branches is in the conductivity, and is left out of the shares of the heat and of the medians.", "The grains' walls are taken to scatter every phonon. The values by axis within one grain include tunnelling.", "The crystal is taken as perfectly ordered, and any mixing of its elements on one kind of site, as in a solid solution, would usually lower the conductivity, and greatly if their masses differ widely.", "An element's sites are numbered in the order in which the structure lists them.", "The heat capacity and the diffusivity too are the vibrations' alone.", "The supercells' electrons are smeared by 0.2 eV, which weakens any anomaly that comes from the Fermi surface.", "Wavevectors q are in the reciprocal axes of the conventional cell.", "The remaining notes are on the crystal's structure and ground state.", "Without a U, r²SCAN+rVV10 can turn an insulating sulfide or selenide with moments into a metal, as r²SCAN did GaV₄S₈ in our tests, though most such metals had no gap in HSE06 either.", "r²SCAN+rVV10 can give a metal moments that are too large, or that the real one lacks, and can choose the wrong order."], "values": {"conductivity_W_per_m_K": 17, "conductivity_by_axis_W_per_m_K": {"a": 5.6, "b": 27, "c": 21}, "principal_conductivities_W_per_m_K": [1.2, 21, 27], "isotopically_pure_conductivity_W_per_m_K": 17, "conductivity_in_100_nm_grains_W_per_m_K": 12, "conductivity_by_axis_within_one_100_nm_grain_W_per_m_K": {"a": 3.9, "b": 19, "c": 15}, "frequency_below_which_heat_is_carried_in_100_nm_grains_cm-1": {"50%": 101, "90%": 169}, "percent_of_heat_by_the_lowest_three_branches_in_100_nm_grains": 73, "lattice_thermal_diffusivity_mm2_per_s": 7.1, "isochoric_heat_capacity_MJ_per_m3_K": 2.32, "heat_carriers": {"median_free_path_nm": 34, "median_speed_km_per_s": 3.2, "median_lifetime_ps": 9.3, "percent_of_heat_capacity_that_carries_half_the_heat": 4.5}, "heat_carriers_along_the_best_direction": {"median_speed_km_per_s": 2.9, "median_lifetime_ps": 9.1, "percent_of_heat_capacity_that_carries_half_the_heat": 3.2}, "heat_carriers_along_the_worst_direction": {"median_speed_km_per_s": 0.89, "median_lifetime_ps": 17, "percent_of_heat_capacity_that_carries_half_the_heat": 0.44}, "frequency_below_which_heat_is_carried_cm-1": {"50%": 93, "90%": 157}, "percent_of_heat_by_frequency_cm-1": {"0 to 20": 2, "20 to 40": 11, "40 to 60": 12, "60 to 80": 16, "80 to 100": 16, "100 to 120": 16, "120 to 140": 11, "140 to 160": 7, "160 to 180": 4, "180 to 200": 2, "over 200": 4}, "percent_of_heat_by_branch": {"1": 20, "2": 27, "3": 32, "4": 8, "5": 7, "6": 3, "7 to 18": 3}, "modes_that_carry_the_most_heat": [{"branch": 3, "at": "q = (1/5, 0, −1/11)", "equivalent_wavevectors": 2, "frequency_cm-1": 32, "speed_km_per_s": 6.1, "lifetime_ps": 65, "percent_of_heat": 1.2}, {"branch": 3, "at": "q = (0, 1/19, 0)", "equivalent_wavevectors": 2, "frequency_cm-1": 34, "speed_km_per_s": 6.5, "lifetime_ps": 59, "percent_of_heat": 1.1}, {"branch": 3, "at": "q = (0, 1/19, 1/11)", "equivalent_wavevectors": 4, "frequency_cm-1": 46, "speed_km_per_s": 6.0, "lifetime_ps": 31, "percent_of_heat": 0.9}, {"branch": 3, "at": "q = (1/5, 1/19, 0)", "equivalent_wavevectors": 4, "frequency_cm-1": 37, "speed_km_per_s": 6.0, "lifetime_ps": 30, "percent_of_heat": 0.9}, {"branch": 3, "at": "q = (1/5, 1/19, −1/11)", "equivalent_wavevectors": 4, "frequency_cm-1": 48, "speed_km_per_s": 6.0, "lifetime_ps": 24, "percent_of_heat": 0.7}, {"branch": 3, "at": "q = (0, 0, 1/11)", "equivalent_wavevectors": 2, "frequency_cm-1": 34, "speed_km_per_s": 6.1, "lifetime_ps": 37, "percent_of_heat": 0.7}, {"branch": 2, "at": "q = (1/5, 1/19, 0)", "equivalent_wavevectors": 4, "frequency_cm-1": 21, "speed_km_per_s": 4.0, "lifetime_ps": 50, "percent_of_heat": 0.7}, {"branch": 2, "at": "q = (0, 0, 1/11)", "equivalent_wavevectors": 2, "frequency_cm-1": 19, "speed_km_per_s": 3.6, "lifetime_ps": 92, "percent_of_heat": 0.6}], "heat_capacity_weighted_anharmonic_linewidth_percent_of_frequency": 1.0, "cubic_forces_at_classical_thermal_displacements_percent_of_harmonic": 24, "four_phonon_percent_of_heat_carrying_phonons_scattering": 11, "tunnelling_percent_of_conductivity": 1}, "structure": {"cell": {"a": 12.15, "b": 3.341, "c": 5.774, "beta": 118.06}, "sites": [["Ni", "2a", 0, 0, 0], ["Mn", "2d", 0, 0.5, 0.5], ["S", "4i", 0.1179, 0, 0.4439], ["S", "4i", 0.3854, 0, 0.0459]], "relaxed_in": "r²SCAN+rVV10", "starting_structure": "a calculated one from the Alexandria database"}, "ground_state": {"method": "r²SCAN+rVV10", "program": "dft", "energy_above_hull_meV_per_atom": 85, "magnetic_order": "antiferromagnetic"}, "notes_on_the_results": {"notes": ["The direction of the lowest principal value lies along the normal to b and c.", "In r²SCAN+rVV10 the crystal has no gap, or one of under 0.1 eV. Heat that electrons carry, which is most of a good metal's, is left out, and so is their scattering of phonons. In our test, InAs, InSb and black phosphorus, whose calculated gaps are under 0.1 eV, came within 13% of their measured conductivities. Cu, TiC and θ-TaN came within 15% of the lattice's part in published calculations that have that scattering, but W was 4 times as high. Al was about 2 to 3.5 times as high as published even without it. TiN, HfN, TaC and NbC, which were checked for their high values, were 4 to 9 times as high as published lattice parts.", "The conductivity would be 17% higher without four-phonon scattering, and 13% lower in the relaxation-time approximation.", "Our own correction for the longest sound waves, which phono3py's mesh samples poorly, gives 4% of the conductivity.", "By the fitted force constants, the lowest optical mode at Γ is 123 cm⁻¹, moving the atoms mostly along a, with 53% of its kinetic energy on S (28% on S2 and 25% on S1), 26% on Mn and 21% on Ni; and the lowest mode of the waves that double the cell, at the zone-boundary point q = (1, 0, 0), is 31 cm⁻¹, moving the atoms mostly along c, with 51% of its kinetic energy on S (26% on S1 and 25% on S2), 25% on Ni and 23% on Mn. Under 40 cm⁻¹ the fit can be off by tens of cm⁻¹, and can hide a weak instability. A mode can be low because its atoms are heavy, so these shares needn't show which atom is held most loosely.", "A separate calculation of its harmonic spectrum, by frozen waves, found no imaginary mode at its own wavevectors."]}, "run_times": {"this_property": ["Drawing of randomly displaced supercells: 1 s on 4 vCPUs (AMD EPYC).", "r²SCAN+rVV10 single point, 122 runs (spin-polarised): from 30 s (36 atoms, 36 k-points) to 3.8 min (60 atoms, 32 k-points) on 16 vCPUs, summing to 2.9 h.", "phono3py and FourPhonon, phonon Boltzmann transport with three-phonon scattering and randomly sampled four-phonon processes, after a fit of force constants to given forces (6 atoms, 2,090 three-phonon q-points): 5.3 min on 16 vCPUs (AMD EPYC).", "Together these used 49 vCPU-hours."]}}